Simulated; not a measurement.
{"formula": "Ca11Mn2N10", "space_group": "Cm", "property": "electric field gradients and quadrupole couplings", "method": {"name": "r²SCAN", "program": "dft", "known_error": "In our tests on 74 crystals, none a known magnet or with a U, 83 quadrupole couplings lay typically 10% from the measured ones, but small ones can be far off, and in four salts with nearly degenerate d orbitals Fe's Mössbauer splittings were mostly 1.6 to 3 times too large."}, "notes": ["The gradients are for atoms at rest. Vzz is the tensor's principal value of largest size. A coupling is the size of eQVzz/h, for the isotope's tabulated quadrupole moment Q (Stone, IAEA, INDC(NDS)-0833, 2021). A site's number counts its element's sites in the structure's order.", "The gradients are those of the magnetic state, whose order, uneven filling of the orbitals or slight distortion can give a site a gradient or an asymmetry that the structure's symmetry forbids. Where it makes a site's atoms differ, the largest is given. An NQR line leaves out the hyperfine field of that order, which would split it.", "The remaining notes are on the crystal's structure and ground state.", "r²SCAN can choose the wrong magnetic order, or give one to a crystal that really has none."], "caution": "The crystal's structure or ground state is in some doubt; see the notes after the results.", "values": {"sites": {"Ca1": {"Vzz_1e21_V_per_m2": -7.91, "asymmetry": 0.2, "isotope": "43Ca", "quadrupole_coupling_size_MHz": 7.8, "highest_NQR_line_MHz": 1.66}, "Ca2": {"Vzz_1e21_V_per_m2": 2.59, "asymmetry": 0.58, "isotope": "43Ca", "quadrupole_coupling_size_MHz": 2.56, "highest_NQR_line_MHz": 0.529}, "Ca3": {"Vzz_1e21_V_per_m2": 5.26, "asymmetry": 0.16, "isotope": "43Ca", "quadrupole_coupling_size_MHz": 5.19, "highest_NQR_line_MHz": 1.11}, "Ca4": {"Vzz_1e21_V_per_m2": 4.11, "asymmetry": 0.24, "isotope": "43Ca", "quadrupole_coupling_size_MHz": 4.06, "highest_NQR_line_MHz": 0.865}, "Ca5": {"Vzz_1e21_V_per_m2": 5.25, "asymmetry": 0.12, "isotope": "43Ca", "quadrupole_coupling_size_MHz": 5.18, "highest_NQR_line_MHz": 1.11}, "Ca6": {"Vzz_1e21_V_per_m2": 5.18, "asymmetry": 0.75, "isotope": "43Ca", "quadrupole_coupling_size_MHz": 5.11, "highest_NQR_line_MHz": 1.03}, "Ca7": {"Vzz_1e21_V_per_m2": 3.52, "asymmetry": 0.48, "isotope": "43Ca", "quadrupole_coupling_size_MHz": 3.47, "highest_NQR_line_MHz": 0.726}, "Mn1": {"Vzz_1e21_V_per_m2": -5.51, "asymmetry": 0.04, "Vzz_axis": "at 62° to its shortest bond (to N)", "isotope": "55Mn", "quadrupole_coupling_size_MHz": 44.0, "highest_NQR_line_MHz": 13.2}, "Mn2": {"Vzz_1e21_V_per_m2": -6.7, "asymmetry": 0.55, "Vzz_axis": "along b", "isotope": "55Mn", "quadrupole_coupling_size_MHz": 53.5, "highest_NQR_line_MHz": 15.2}, "N1": {"Vzz_1e21_V_per_m2": 5.13, "asymmetry": 0.27, "isotope": "14N", "quadrupole_coupling_size_MHz": 2.53, "highest_NQR_line_MHz": 2.07}, "N2": {"Vzz_1e21_V_per_m2": 0.53, "asymmetry": 0.41, "isotope": "14N", "quadrupole_coupling_size_MHz": 0.264, "highest_NQR_line_MHz": 0.225}, "N3": {"Vzz_1e21_V_per_m2": 2.67, "asymmetry": 0.54, "isotope": "14N", "quadrupole_coupling_size_MHz": 1.32, "highest_NQR_line_MHz": 1.17}, "N4": {"Vzz_1e21_V_per_m2": 1.02, "asymmetry": 0.72, "isotope": "14N", "quadrupole_coupling_size_MHz": 0.505, "highest_NQR_line_MHz": 0.47}, "N5": {"Vzz_1e21_V_per_m2": -0.52, "asymmetry": 0.55, "isotope": "14N", "quadrupole_coupling_size_MHz": 0.257, "highest_NQR_line_MHz": 0.228}, "N6": {"Vzz_1e21_V_per_m2": 3.54, "asymmetry": 0.49, "isotope": "14N", "quadrupole_coupling_size_MHz": 1.75, "highest_NQR_line_MHz": 1.53}}}, "structure": {"cell": {"a": 6.327, "b": 10.416, "c": 12.293, "beta": 93.53}, "sites": [["Ca", "2a", 0, 0, 0], ["Ca", "2a", 0.2025, 0, 0.3627], ["Ca", "2a", 0.4202, 0, 0.6184], ["Ca", "4b", 0.017, 0.1951, 0.6103], ["Ca", "4b", 0.1007, 0.3066, 0.3794], ["Ca", "4b", 0.4097, 0.2154, 0.8655], ["Ca", "4b", 0.4544, 0.1965, 0.1186], ["Mn", "2a", 0.7884, 0, 0.2407], ["Mn", "2a", 0.8301, 0, 0.7476], ["N", "2a", 0.0878, 0, 0.7282], ["N", "2a", 0.5148, 0, 0.2555], ["N", "4b", 0.1637, 0.1965, 0.9957], ["N", "4b", 0.1873, 0.3577, 0.7296], ["N", "4b", 0.3073, 0.166, 0.494], ["N", "4b", 0.4088, 0.3575, 0.2641]], "relaxed_in": "r²SCAN", "starting_structure": "a calculated one from the Alexandria database"}, "ground_state": {"method": "r²SCAN", "program": "dft", "energy_above_hull_meV_per_atom": 79, "magnetic_order": "ferromagnetic", "kind_of_order_is_decided_in_this_method": false}, "notes_on_the_results": {"notes": ["By Löwdin's projections, Mn1's d orbitals hold 5.54 electrons, and dxy + dx²−y² − (dxz + dyz)/2 − dz² is −0.02, with z along the axis of Vzz; Mn2's d orbitals hold 5.53 electrons, and dxy + dx²−y² − (dxz + dyz)/2 − dz² is +0.07, with z along the axis of Vzz. These counts move charge from anions to cations, so they compare only between sites with like neighbours, and to about 0.03 electron. A positive imbalance makes Vzz more positive, but uneven p orbitals, which aren't counted, often outweigh it.", "The remaining notes are on the crystal's structure and ground state.", "The magnetic order is undecided, since the lowest states are too close to rank with confidence.", "Without a U, the gap in r²SCAN of a compound with moments on an open d shell can be several times too narrow."]}, "run_times": {"this_property": ["r²SCAN single point with electric field gradients (23 atoms, 96 k-points, spin-polarised): 70 s on 16 vCPUs (AMD EPYC).", "r²SCAN single point (23 atoms, 96 k-points, spin-polarised): 83 s on 16 vCPUs (AMD EPYC).", "Together these used 41 vCPU-minutes."]}}